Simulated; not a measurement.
{"formula": "MnTiO3", "space_group": "R3c", "property": "dielectric response", "method": {"name": "r²SCAN+U (U = 1.7 eV on Mn and 1.4 eV on Ti) finite displacements for the vibrations and the Born charges, by forces and Berry phases, and HSE06 perturbation theory for the electronic permittivity, at 0 K, in its magnetic order", "program": "dft", "known_error": "In our tests of this method on magnetic insulators in which HSE06 gave a value, most of them with a U, the electronic permittivity was typically 5% from the measured one (12 crystals, whose mean errors reached 10%), and the static one typically 7% (15, many measured at room temperature, whose mean errors reached 21%)."}, "notes": ["Perturbation theory here doesn't take r²SCAN with spin, so the electronic permittivity is HSE06's, on the same structure.", "The indices and the reflectance, at normal incidence, hold well below the gap and above the vibrations, and the polarisability is by Clausius and Mossotti's relation. A single permittivity is a mean over directions, and the single index and the reflectance follow from the mean electronic permittivity. The principal indices are listed lowest first, and the birefringence is their spread.", "Tensors have x along a and y in the plane of a and b, and a Born tensor is that of the atom at its site's listed position, with a row for each direction of the field.", "The listed frequencies are harmonic, at Γ and transverse, with each degenerate set given once. Stability away from Γ wasn't calculated.", "The static permittivity is for a cell that keeps its shape, so it leaves out any part from a piezoelectric strain.", "The remaining notes are on the crystal's structure and ground state.", "The measured crystal that matches it was made under high pressure, and may be only metastable at normal pressure.", "A real form can lie above another if it is made at high pressure or temperature. DFT can also misrank two forms, as r²SCAN puts rutile above anatase, and hcp Co above bcc.", "In our tests on oxides of divalent Mn or Ni, the gap in r²SCAN with a U was mostly too narrow, by up to 1.8 eV.", "r²SCAN+U can choose the wrong magnetic order, or give one to a crystal that really has none."], "caution": "The crystal's structure or ground state is in some doubt; see the notes after the results.", "structure": {"cell": {"a": 5.203, "c": 13.777}, "sites": [["Mn", "6a", 0, 0, 0], ["Ti", "6a", 0, 0, 0.2219], ["O", "18b", 0.0568, 0.342, 0.2851]], "relaxed_in": "r²SCAN+U (U = 1.7 eV on Mn and 1.4 eV on Ti)", "starting_structure": "a measured one from the Crystallography Open Database"}, "values": {"static_permittivity": 29.5, "electronic_permittivity": 5.19, "ionic_permittivity": 24.3, "refractive_index": 2.28, "principal_refractive_indices": [2.177, 2.328, 2.328], "birefringence": 0.151, "reflectance_below_the_gap": 0.152, "electronic_polarisability_Å3_per_formula_unit": 7.49, "static_permittivity_tensor": [[32.8, 0, 0], [0, 32.8, 0], [0, 0, 22.9]], "electronic_permittivity_tensor": [[5.42, 0, 0], [0, 5.42, 0], [0, 0, 4.74]], "born_charges_e": [{"site": "Mn", "mean": 2.44, "tensor": [[2.55, 0.19, 0], [-0.19, 2.55, 0], [0, 0, 2.22]]}, {"site": "Ti", "mean": 5.66, "tensor": [[6.0, 0.67, 0], [-0.67, 6.0, 0], [0, 0, 4.97]]}, {"site": "O", "mean": -2.7, "tensor": [[-1.99, 0.35, 0.35], [0.28, -3.71, -1.22], [0.26, -1.08, -2.4]]}], "infrared_active_frequencies_cm-1": [183, 189, 228, 239, 276, 285, 314, 337, 385, 442, 545, 563, 582], "permittivity_that_each_adds": [5.3, 1.52, 1.51, 0.31, 3.4, 3.65, 0.15, 6.18, 0.26, 0.14, 1.08, 0.62, 0.16], "other_optical_frequencies_cm-1": [160, 371, 388, 477, 773], "highest_polar_longitudinal_frequency_cm-1": 788}, "measured": ["Measured on MnTiO3 (ilmenite, R-3): highest zone-centre phonon 684 cm⁻¹ (ceramic, 300 K, Raman spectroscopy).", "Measured on MnTiO3 (pyrophanite): refractive index 2.48 (at 589 nm, anisotropic crystal).", "Measured on MnTiO3 (pyrophanite): refractive index 2.48 (at 589 nm, single listed index).", "Measured on MnTiO3 (pyrophanite, R-3): size of the birefringence 0.27 (at 589 nm).", "Measured on MnTiO3 (R-3): static permittivity 20.4 (ceramic, at microwave frequency).", "Measured on MnTiO3 (R-3): static permittivity 20.4 (ceramic, microwave frequency)."], "ground_state": {"method": "r²SCAN+U", "program": "dft", "energy_above_hull_meV_per_atom": 37, "magnetic_order": "antiferromagnetic"}, "notes_on_the_results": {"notes": ["Of the 24.3 that the ions add to the mean permittivity, 6.18 comes from the vibration at 337 cm⁻¹ (kinetic energy 83% O and 12% Ti), 5.30 from that at 183 cm⁻¹ (58% Mn and 38% O) and 3.65 from that at 285 cm⁻¹ (52% O and 47% Ti). The polar vibrations' mean frequency, weighted by what each adds and taken over inverse squares, is 250 cm⁻¹.", "The lowest optical vibration's kinetic energy is 92% Mn, and the highest one's 97% O.", "For comparison, the crystal was relaxed again and calculated wholly in PBEsol, with a U of 3.9 eV on Mn. Its volume there is 0.7% smaller. That gives a mean electronic permittivity of 6.22 and a static one of 32.0, with the lowest vibration at 155 cm⁻¹. That relaxation, and any run in PBEsol with phonons or Berry phases, count in this record's times, but not in its values.", "The remaining notes are on the crystal's structure and ground state.", "The crystal lies 37 meV per atom above another structure of this formula, a measured one (COD 9007384) in space group R-3."]}, "run_times": {"this_property": ["r²SCAN+U finite-difference Γ-point phonons with their ground state (10 atoms, 5×5×5 k-mesh, spin-polarised): 4.8 min on 16 vCPUs (AMD EPYC).", "r²SCAN+U single point with Berry-phase polarisation (10 atoms, 6×6×6 k-mesh, spin-polarised): 56 s on 4 vCPUs (AMD EPYC).", "r²SCAN+U single point with Berry-phase polarisation, 10 runs (10 atoms, 6×6×6 k-mesh, spin-polarised): 38 to 47 s each on 16 vCPUs (AMD EPYC), summing to 7.2 min.", "HSE06 single point (10 atoms, 50 k-points, spin-polarised): 27 s on 16 vCPUs (AMD EPYC).", "HSE06 DFPT permittivity and Born charges with their ground state (10 atoms, 50 k-points, spin-polarised): 5.8 min on 16 vCPUs (AMD EPYC).", "PBEsol+U single point, 2 runs (10 atoms, spin-polarised): 15 s (108 k-points) and 15 s (7×7×7 k-mesh) on 4 vCPUs.", "PBEsol+U relaxation (10 atoms, 108 k-points, spin-polarised, 6 steps): 11 s on 4 vCPUs (Intel Xeon 6975P-C).", "PBEsol+U single point with band energies, 3 runs (10 atoms, 7×7×7 k-mesh, spin-polarised): from 17 s (bands at 92 k-points) to 27 s (bands at 37 k-points) on 4 vCPUs (Intel Xeon), summing to 69 s.", "PBEsol+U DFPT Γ-point phonons, permittivity and Born charges with their ground state (10 atoms, 162 k-points, 648-point k-mesh for the field's response in a reduced basis, 2,592-point k-mesh for the sum of the electric susceptibility, spin-polarised): 7.4 min on 16 vCPUs (AMD EPYC).", "Together these used 7.0 vCPU-hours."]}}